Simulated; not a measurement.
{"material": "amorphous Ga₀.₈Al₀.₂O₁.₀₉N₀.₂₇ on 4H-SiC", "family": "amorphous insulators on GaN and silicon carbide", "design": {"channel": "4H-SiC", "host": "Ga", "guest": "Al", "share": 0.2, "nitrogen": 0.2}, "what": "one cell of amorphous Ga₀.₈Al₀.₂O₁.₀₉N₀.₂₇", "formula": "Al11Ga44N15O60", "method": "Quenched from the melt with the learned potential PET-MAD, which also gave the vibrations, and relaxed with its cell in r²SCAN (our DFT code). The gap with vibrations is from one snapshot, so its difference from the gap at rest is noisy. A gap is at Γ. It passes over one filled level for every 20 anions, and up to as many empty ones that are spread over fewer than ten atoms. The optical permittivity is from r²SCAN in VASP.", "check_against_measurements": {"summary": "Barriers for holes were compared with 18 photoemission values from three groups, mostly of simple oxides on GaN. A change of insulator within one group's values was 0.63 eV off, against 1.03 eV for predicting no change, but among the metal oxides alone it was hardly better than predicting no change. Barriers for electrons failed the same check (1.6 eV off, no better than no change), and oxynitrides, the interface's own dipole and the other properties are unchecked.", "properties": {"barrier for holes": {"bar": "missed, with an error in a change of 0.63 eV, where 0.5 was allowed and predicting no change gives 1.03", "least_change_taken_as_resolved": "0.65 eV"}}, "failed": {"barrier for electrons": "an error in a change of 1.63 eV, against a bar of 0.50 and 1.60 for predicting no change"}}, "known_limit": "Against 12 measured cases on GaN and SiC, ten of this method's conduction edges were within about 0.8 eV, as often high as low. MgO's was about 3 eV too low, and that of an oxide of Al and Ti 1.5 eV too high. So a change in the barrier for electrons between insulators was no better than predicting none.", "caveats": ["By our own rule, a cell is partly crystallised if its cations' strongest Bragg peak is over half a perfect crystal's. Glassy ones have 0.15 to 0.4 of it, and some lie between.", "The hybrid's gaps of these glasses can miss those of real films by about 2 eV either way. Silica's is 9.9 eV against a measured 8.9 (Afanas'ev and Stesmans, 2000), and MgO's barriers on GaN are 2.3 eV for holes and 0.1 for electrons, against a measured 1.2 and 2.8 (Supardan and colleagues, 2019)."], "quench_ps": 15.0, "partly_crystallised": false, "density_g_cm3": 4.696, "optical_permittivity_zz": 3.691, "gap_ev": {"r2scan": 2.241, "hse06": 3.199, "dielectric_dependent_pbe0": 4.115, "dielectric_dependent_pbe0_with_vibrations": 3.842}, "cations": {"Al": {"anions_around": 4.182, "median_bond_angstrom": 1.787}, "Ga": {"anions_around": 4.227, "median_bond_angstrom": 1.899}}, "largest_force_left_ev_angstrom": 0.059, "structure_from_learned_potential": {"lattice_angstrom": [[11.673, 0.0, 0.0], [0.0, 11.673, 0.0], [0.0, 0.0, 11.673]], "sites_fractional": [["Ga", 0.6855, 0.6085, 0.6059], ["Ga", 0.1507, 0.5171, 0.8607], ["Ga", 0.5624, 0.8928, 0.4711], ["O", 0.2174, 0.333, 0.542], ["O", 0.0084, 0.6648, 0.2973], ["Al", 0.1536, 0.1682, 0.1359], ["Ga", 0.1062, 0.1114, 0.8076], ["Al", 0.4986, 0.7627, 0.077], ["N", 0.1613, 0.4255, 0.2985], ["N", 0.4604, 0.0333, 0.4661], ["O", 0.6935, 0.8975, 0.8487], ["Al", 0.6752, 0.1294, 0.5213], ["O", 0.6671, 0.4547, 0.0373], ["O", 0.9878, 0.614, 0.6054], ["O", 0.0063, 0.1711, 0.1486], ["N", 0.2436, 0.6899, 0.2544], ["O", 0.6362, 0.2431, 0.12], ["Ga", 0.1326, 0.7607, 0.36], ["Ga", 0.9108, 0.2902, 0.13], ["N", 0.1628, 0.9153, 0.4283], ["Al", 0.161, 0.9219, 0.5879], ["N", 0.4216, 0.4049, 0.6402], ["O", 0.5203, 0.735, 0.2258], ["O", 0.8896, 0.6457, 0.0835], ["O", 0.2223, 0.1211, 0.2625], ["Ga", 0.4376, 0.5517, 0.5563], ["O", 0.1548, 0.542, 0.0787], ["O", 0.3785, 0.5097, 0.4111], ["O", 0.2522, 0.143, 0.8601], ["Ga", 0.3371, 0.0245, 0.1557], ["O", 0.2404, 0.3779, 0.8419], ["O", 0.6215, 0.103, 0.9386], ["O", 0.0874, 0.0106, 0.6843], ["Ga", 0.1148, 0.3198, 0.4229], ["O", 0.9177, 0.852, 0.4965], ["O", 0.8107, 0.0347, 0.0556], ["Ga", 0.2601, 0.3983, 0.6841], ["O", 0.4159, 0.2805, 0.388], ["O", 0.3453, 0.9139, 0.2585], ["Al", 0.8943, 0.1942, 0.3887], ["Ga", 0.2371, 0.4236, 0.1517], ["O", 0.7665, 0.7295, 0.6677], ["Ga", 0.2413, 0.5575, 0.3531], ["Ga", 0.3699, 0.6417, 0.8207], ["O", 0.8028, 0.1331, 0.7795], ["O", 0.6146, 0.4118, 0.3106], ["O", 0.8236, 0.8411, 0.1982], ["Ga", 0.643, 0.1572, 0.7889], ["Ga", 0.9634, 0.7615, 0.1733], ["Ga", 0.8844, 0.1124, 0.9298], ["O", 0.4564, 0.1266, 0.1993], ["Al", 0.1479, 0.6428, 0.6184], ["Ga", 0.1038, 0.0287, 0.3248], ["Ga", 0.4522, 0.4154, 0.3053], ["N", 0.8587, 0.2742, 0.9706], ["Ga", 0.3879, 0.7866, 0.596], ["O", 0.8198, 0.1922, 0.5279], ["O", 0.4175, 0.0218, 0.0141], ["Ga", 0.0727, 0.8865, 0.8003], ["O", 0.8249, 0.2635, 0.2672], ["O", 0.9455, 0.4393, 0.1662], ["N", 0.0142, 0.018, 0.9117], ["N", 0.034, 0.9365, 0.2019], ["Ga", 0.5462, 0.8814, 0.7856], ["O", 0.7027, 0.9854, 0.5267], ["Ga", 0.995, 0.5349, 0.0466], ["O", 0.5839, 0.141, 0.645], ["Ga", 0.0038, 0.4951, 0.3086], ["Al", 0.4264, 0.0446, 0.633], ["O", 0.2113, 0.9046, 0.8765], ["Ga", 0.676, 0.7824, 0.2345], ["Ga", 0.5981, 0.6153, 0.8727], ["O", 0.9384, 0.8064, 0.7771], ["O", 0.2073, 0.2894, 0.0634], ["O", 0.1569, 0.5146, 0.6977], ["Ga", 0.2236, 0.6932, 0.0767], ["O", 0.8714, 0.3801, 0.6912], ["N", 0.0007, 0.4925, 0.8973], ["O", 0.5292, 0.8653, 0.6316], ["O", 0.6838, 0.846, 0.3765], ["Ga", 0.3305, 0.9417, 0.4179], ["O", 0.8521, 0.0442, 0.3447], ["N", 0.4629, 0.5139, 0.8826], ["O", 0.3434, 0.1662, 0.6352], ["O", 0.1741, 0.6459, 0.47], ["O", 0.6296, 0.3092, 0.8347], ["Ga", 0.8835, 0.9929, 0.1939], ["Ga", 0.6685, 0.5522, 0.3791], ["O", 0.6361, 0.1844, 0.3803], ["N", 0.4192, 0.8038, 0.4416], ["Ga", 0.3737, 0.2807, 0.5397], ["Ga", 0.9166, 0.4763, 0.5611], ["Ga", 0.0921, 0.9386, 0.0402], ["O", 0.3561, 0.7714, 0.051], ["O", 0.0159, 0.2352, 0.7642], ["O", 0.0445, 0.168, 0.4009], ["Ga", 0.4814, 0.1403, 0.3521], ["Ga", 0.4919, 0.482, 0.0402], ["O", 0.7843, 0.538, 0.4979], ["O", 0.7209, 0.6246, 0.2439], ["O", 0.1192, 0.7907, 0.6547], ["O", 0.2344, 0.6437, 0.899], ["O", 0.6132, 0.865, 0.0886], ["Ga", 0.8826, 0.2211, 0.6709], ["O", 0.4986, 0.7466, 0.8505], ["Ga", 0.6992, 0.3112, 0.9839], ["Ga", 0.7345, 0.5972, 0.0791], ["Al", 0.2909, 0.2709, 0.9336], ["Ga", 0.5076, 0.1597, 0.0483], ["O", 0.3097, 0.9308, 0.6164], ["N", 0.3411, 0.6496, 0.6579], ["Ga", 0.7932, 0.7713, 0.8202], ["O", 0.6343, 0.5336, 0.7353], ["N", 0.9691, 0.3929, 0.4345], ["Ga", 0.6816, 0.9658, 0.9953], ["O", 0.4338, 0.2733, 0.9713], ["Ga", 0.3843, 0.7575, 0.2929], ["Al", 0.6754, 0.2792, 0.2644], ["Ga", 0.9213, 0.7565, 0.6172], ["Al", 0.323, 0.0071, 0.8938], ["N", 0.5729, 0.6101, 0.4956], ["O", 0.2076, 0.0475, 0.0597], ["O", 0.7445, 0.6594, 0.9151], ["O", 0.5722, 0.635, 0.0423], ["O", 0.0837, 0.7754, 0.0538], ["Al", 0.8046, 0.9242, 0.4348], ["N", 0.3959, 0.45, 0.1617], ["Ga", 0.5249, 0.4146, 0.768], ["O", 0.4418, 0.0016, 0.7887], ["Ga", 0.9375, 0.3633, 0.8435]]}, "structure_after_r2scan": {"lattice_angstrom": [[11.994, -0.133, -0.159], [-0.133, 11.735, 0.165], [-0.159, 0.165, 11.397]], "sites_fractional": [["Ga", 0.6866, 0.5998, 0.6069], ["Ga", 0.1545, 0.5188, 0.8631], ["Ga", 0.5578, 0.8927, 0.4652], ["O", 0.2191, 0.3287, 0.5514], ["O", 0.0148, 0.6668, 0.2985], ["Al", 0.154, 0.1765, 0.1422], ["Ga", 0.1063, 0.1145, 0.8014], ["Al", 0.5046, 0.7583, 0.0627], ["N", 0.1639, 0.4273, 0.3024], ["N", 0.4567, 0.0252, 0.4604], ["O", 0.6914, 0.9008, 0.8409], ["Al", 0.6774, 0.1324, 0.5198], ["O", 0.6822, 0.4549, 0.0452], ["O", 0.9719, 0.6159, 0.6011], ["O", 0.0111, 0.1812, 0.1507], ["N", 0.2457, 0.6871, 0.2543], ["O", 0.6358, 0.24, 0.1142], ["Ga", 0.1412, 0.7594, 0.3546], ["Ga", 0.9138, 0.2944, 0.132], ["N", 0.1647, 0.9103, 0.4253], ["Al", 0.1618, 0.914, 0.5886], ["N", 0.4213, 0.3953, 0.6495], ["O", 0.5229, 0.7371, 0.2215], ["O", 0.8969, 0.6468, 0.0816], ["O", 0.219, 0.1244, 0.2734], ["Ga", 0.4524, 0.5426, 0.5625], ["O", 0.1556, 0.5428, 0.075], ["O", 0.3781, 0.5047, 0.4199], ["O", 0.2499, 0.1479, 0.855], ["Ga", 0.3336, 0.0348, 0.154], ["O", 0.2424, 0.3864, 0.8418], ["O", 0.6124, 0.0967, 0.9325], ["O", 0.0939, 0.0086, 0.6798], ["Ga", 0.1137, 0.3189, 0.4296], ["O", 0.9076, 0.8585, 0.4972], ["O", 0.8116, 0.036, 0.0504], ["Ga", 0.2649, 0.4172, 0.6804], ["O", 0.4186, 0.2787, 0.4006], ["O", 0.336, 0.9128, 0.2481], ["Al", 0.8931, 0.1857, 0.384], ["Ga", 0.2396, 0.4276, 0.1543], ["O", 0.7631, 0.726, 0.6654], ["Ga", 0.2461, 0.5574, 0.3607], ["Ga", 0.3778, 0.636, 0.8307], ["O", 0.8015, 0.135, 0.7815], ["O", 0.6116, 0.4088, 0.3061], ["O", 0.8235, 0.8356, 0.1932], ["Ga", 0.6471, 0.163, 0.787], ["Ga", 0.9647, 0.7643, 0.1728], ["Ga", 0.8896, 0.1166, 0.9289], ["O", 0.4495, 0.1372, 0.1973], ["Al", 0.1179, 0.6434, 0.6124], ["Ga", 0.1012, 0.0293, 0.3275], ["Ga", 0.4515, 0.4134, 0.3161], ["N", 0.8613, 0.2771, 0.9704], ["Ga", 0.389, 0.7727, 0.5905], ["O", 0.8218, 0.1903, 0.523], ["O", 0.4084, 0.0271, 0.012], ["Ga", 0.0654, 0.8918, 0.8028], ["O", 0.8228, 0.2659, 0.2659], ["O", 0.9506, 0.4426, 0.1661], ["N", 0.0138, 0.0227, 0.9088], ["N", 0.0287, 0.9383, 0.2013], ["Ga", 0.541, 0.8808, 0.7909], ["O", 0.697, 0.9879, 0.5266], ["Ga", 0.9979, 0.5394, 0.0432], ["O", 0.5931, 0.158, 0.6387], ["Ga", 0.0137, 0.4981, 0.3086], ["Al", 0.4183, 0.0208, 0.6268], ["O", 0.2042, 0.9121, 0.8816], ["Ga", 0.675, 0.7816, 0.2315], ["Ga", 0.6016, 0.6128, 0.8781], ["O", 0.9316, 0.8124, 0.7778], ["O", 0.2141, 0.2938, 0.065], ["O", 0.1585, 0.5248, 0.6941], ["Ga", 0.2238, 0.6956, 0.0738], ["O", 0.8679, 0.3785, 0.6911], ["N", 0.0056, 0.4958, 0.8915], ["O", 0.5206, 0.8723, 0.6322], ["O", 0.6782, 0.8514, 0.3722], ["Ga", 0.3283, 0.934, 0.4102], ["O", 0.8459, 0.0426, 0.3393], ["N", 0.4698, 0.5122, 0.8927], ["O", 0.3386, 0.14, 0.6252], ["O", 0.1782, 0.6468, 0.4753], ["O", 0.6328, 0.3104, 0.839], ["Ga", 0.8808, 0.986, 0.1919], ["Ga", 0.6675, 0.5468, 0.3756], ["O", 0.6331, 0.183, 0.3757], ["N", 0.4184, 0.799, 0.434], ["Ga", 0.3697, 0.2707, 0.5537], ["Ga", 0.9105, 0.4725, 0.5577], ["Ga", 0.0934, 0.9451, 0.0416], ["O", 0.3619, 0.7609, 0.0584], ["O", 0.0128, 0.2355, 0.7629], ["O", 0.0395, 0.1676, 0.4033], ["Ga", 0.4786, 0.1442, 0.3551], ["Ga", 0.4973, 0.4845, 0.0542], ["O", 0.7778, 0.5257, 0.4996], ["O", 0.7254, 0.6271, 0.2457], ["O", 0.1084, 0.7867, 0.6571], ["O", 0.2417, 0.6448, 0.8977], ["O", 0.6159, 0.8642, 0.0813], ["Ga", 0.8804, 0.222, 0.6698], ["O", 0.5026, 0.7496, 0.8749], ["Ga", 0.7071, 0.3159, 0.9857], ["Ga", 0.7442, 0.5982, 0.0827], ["Al", 0.2909, 0.2738, 0.9319], ["Ga", 0.5065, 0.1598, 0.0406], ["O", 0.3067, 0.9083, 0.6153], ["N", 0.375, 0.6368, 0.6671], ["Ga", 0.7875, 0.7788, 0.8173], ["O", 0.6305, 0.5316, 0.741], ["N", 0.9781, 0.399, 0.4386], ["Ga", 0.6841, 0.9681, 0.9895], ["O", 0.4327, 0.2728, 0.9601], ["Ga", 0.3866, 0.7592, 0.2762], ["Al", 0.6751, 0.2799, 0.2605], ["Ga", 0.9123, 0.7591, 0.618], ["Al", 0.3194, 0.0111, 0.8861], ["N", 0.5769, 0.6055, 0.49], ["O", 0.2016, 0.0588, 0.0652], ["O", 0.7433, 0.6671, 0.9185], ["O", 0.5807, 0.6294, 0.0512], ["O", 0.0886, 0.7808, 0.0558], ["Al", 0.7945, 0.9279, 0.4365], ["N", 0.3957, 0.4511, 0.1682], ["Ga", 0.5207, 0.4089, 0.7818], ["O", 0.4347, 0.9935, 0.7879], ["Ga", 0.9389, 0.3657, 0.8435]]}, "run_times": ["r²SCAN and HSE06 on the channel's crystal in our DFT code (8 atoms): 8 s on 16 vCPUs (Intel Xeon).", "melt, quench and vibrations of the glass with PET-MAD, 6 runs (130 atoms): 993 to 3,132 s each on 4 vCPUs (AMD EPYC, Intel Xeon).", "r²SCAN relaxation of the glass in our DFT code, 6 runs (130 atoms): 230 to 452 s each on 16 vCPUs (Intel Xeon).", "levels of the glass in our DFT code, once with HSE06 and twice with dielectric-dependent PBE0, 6 runs (130 atoms): 553 to 973 s each on 16 vCPUs (AMD EPYC, Intel Xeon).", "melt and quench of the insulator on the channel with PET-MAD, 10 runs (297 atoms): 1,329 to 4,866 s each on 16 vCPUs (AMD EPYC).", "r²SCAN relaxation of the stack in our DFT code, 10 runs (393 atoms): 196 to 638 s each on 16 vCPUs (Intel Xeon)."]}